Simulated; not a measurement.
{"formula": "Ca3YZr2N6", "space_group": "C2/m", "property": "electric field gradients and quadrupole couplings", "method": {"name": "r²SCAN", "program": "dft", "known_error": "In our tests on 74 crystals, 83 quadrupole couplings of various elements lay typically 10% from the measured ones, and within 25% four times in five, though small ones can be far off."}, "notes": ["The gradients are for atoms at rest. Vzz is the tensor's principal value of largest size. A coupling is the size of eQVzz/h, for the isotope's tabulated quadrupole moment Q (Stone, IAEA, INDC(NDS)-0833, 2021). A site's number counts its element's sites in the structure's order."], "caution": "Some of these results are doubtful; see the notes after them.", "values": {"sites": {"Ca1": {"Vzz_1e21_V_per_m2": -2.99, "asymmetry": 0.04, "isotope": "43Ca", "quadrupole_coupling_size_MHz": 2.95, "highest_NQR_line_MHz": 0.633}, "Ca2": {"Vzz_1e21_V_per_m2": -1.99, "asymmetry": 0.49, "isotope": "43Ca", "quadrupole_coupling_size_MHz": 1.96, "highest_NQR_line_MHz": 0.41}, "Y": {"Vzz_1e21_V_per_m2": 5.25, "asymmetry": 0.09}, "Zr": {"Vzz_1e21_V_per_m2": 1.91, "asymmetry": 0.12, "isotope": "91Zr", "quadrupole_coupling_size_MHz": 8.11, "highest_NQR_line_MHz": 2.42}, "N1": {"Vzz_1e21_V_per_m2": 0.7, "asymmetry": 0.81, "Vzz_axis": "at 48° to its shortest bond (to Zr)", "isotope": "14N", "quadrupole_coupling_size_MHz": 0.346, "highest_NQR_line_MHz": 0.329}, "N2": {"Vzz_1e21_V_per_m2": -0.65, "asymmetry": 0.99, "isotope": "14N", "quadrupole_coupling_size_MHz": 0.32, "highest_NQR_line_MHz": 0.318}}}, "structure": {"cell": {"a": 5.837, "b": 10.113, "c": 5.951, "beta": 109.12}, "sites": [["Ca", "2a", 0, 0, 0], ["Ca", "4g", 0, 0.333, 0], ["Y", "2d", 0, 0.5, 0.5], ["Zr", "4h", 0, 0.167, 0.5], ["N", "4i", 0.2243, 0, 0.7207], ["N", "8j", 0.2477, 0.3253, 0.7189]], "relaxed_in": "r²SCAN", "starting_structure": "a calculated one from the Alexandria database"}, "ground_state": {"method": "r²SCAN", "program": "dft", "energy_above_hull_meV_per_atom": 60, "magnetic_order": "none"}, "notes_on_the_results": {"notes": ["At N1, a coarser mesh of k-points changes the gradient by 6%.", "At N2, a coarser mesh of k-points changes the gradient by 7%.", "By Löwdin's projections, N1's p orbital along the axis of Vzz holds 1.40 electrons, and the two across it 1.43 each on average; N2's p orbital along the axis of Vzz holds 1.43 electrons, and the two across it 1.41 each on average. These counts move charge from anions to cations, so they compare only between sites with like neighbours, and to about 0.03 electron. In our tests an imbalance of under 0.2 electron followed the gradient poorly.", "At Ca1, Ca2, Y and Zr, a coarser mesh of k-points may change the gradient by up to a quarter, or by 0.04 × 10²¹ V/m² where it is small.", "Where the asymmetry is near 1, Vzz's sign and axis say little.", "The remaining notes are on the crystal's structure and ground state.", "The ground state's Fermi level lies about 0.5 eV below a gap of about 1.2 eV, with 1 hole between them for every 12 atoms."]}, "run_times": {"this_property": ["r²SCAN single point with electric field gradients, 2 runs (12 atoms): 11 s (576 k-points) and 18 s (11×11×11 k-mesh) on 16 vCPUs (AMD EPYC).", "r²SCAN single point (12 atoms, 576 k-points): 13 s on 16 vCPUs (AMD EPYC).", "Together these used 11 vCPU-minutes."]}}